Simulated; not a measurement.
{"formula": "CsLiPbS2", "space_group": "C2/m", "property": "orbital make-up of the electronic states", "method": {"name": "r²SCAN+rVV10, with Löwdin's projections of the states", "program": "our DFT code", "known_error": "In our tests on 61 crystals, our DFT code and VASP agreed within 0.05 eV on a centre and 1 point on a share nine times in ten, but another choice of orbitals often changes a share by 10 to 60% of itself, and typically moves a centre by 0.1 eV, or by 0.3 for an early metal's d and 0.7 for a metal's p."}, "notes": ["Our DFT code projects the states on free atoms' orbitals, made orthogonal by Löwdin's method, and our own script averages over energy, so counts and shares are approximate.", "A shell's centre is the mean energy of the middle 80% of its filled states, over all its element's atoms, and its marks are the means around their 10% and 90% points. Its count includes its share of the bonds, so a formally empty shell has one too.", "Energies are from the valence-band top, and states are counted down to −17 eV. A shell may have gaps between its marks, so its centre is a mean and needn't be a level. Weight in a distant band can pull a mark far out, and the centre too.", "The shares of the highest filled and the lowest empty state are means over any states that are degenerate with them. Those within 0.3 eV can differ, since a flatter band nearby can outweigh that state.", "The rest of the states lies in shells that aren't named, such as most elements' outer s, or in no orbital, as between the atoms. At the lowest empty state it is so large that the named shells are a poor description. Most metals' empty p shells aren't projected on, so their neighbours' counts and shares take in part of that weight.", "The empty d shell of Cs isn't projected on, so the other atoms' shares take in part of that weight.", "These states are calculated without spin–orbit coupling, which would split Cs 5p and Pb 6p.", "The remaining notes are on the crystal's structure and ground state.", "The gap in r²SCAN+rVV10 is typically 20 to 30% too narrow, by our tests.", "With spin–orbit coupling a gap in r²SCAN+rVV10 is usually too narrow, so it needn't be nearer the real one than the gap without."], "structure": {"cell": {"a": 15.007, "b": 4.267, "c": 9.479, "beta": 90.41}, "sites": [["Cs", "4i", 0.1624, 0, 0.1804], ["Li", "4i", 0.1964, 0, 0.5644], ["Pb", "4i", 0.444, 0, 0.2867], ["S", "4i", 0.1534, 0, 0.815], ["S", "4i", 0.3594, 0, 0.5265]], "relaxed_in": "r²SCAN+rVV10", "starting_structure": "a calculated one from the Alexandria database"}, "values": {"filled_shells": {"Cs 5p": {"electrons_per_atom": 5.9, "centre_eV": -8.26, "lower_mark_eV": -8.5, "upper_mark_eV": -7.9}, "Pb 6s": {"electrons_per_atom": 1.8, "centre_eV": -6.95, "lower_mark_eV": -10.5, "upper_mark_eV": -2.0}, "Pb 6p": {"electrons_per_atom": 1.8, "centre_eV": null, "lower_mark_eV": null, "upper_mark_eV": -1.0}, "S 3p": {"electrons_per_atom": 5.0, "centre_eV": -1.56, "lower_mark_eV": -3.4, "upper_mark_eV": -0.4}}, "shares_within_0.3_eV_of_the_valence_band_top_percent": {"S 3p": 81, "Pb 6s": 9, "Pb 6p": 5, "the rest": 4}, "shares_within_0.3_eV_of_the_conduction_band_bottom_percent": {"Pb 6p": 56, "S 3p": 7, "Pb 6s": 3, "the rest": 34}, "shares_of_the_highest_filled_state_percent": {"S 3p": 79, "Pb 6s": 11, "Pb 6p": 6, "the rest": 3}, "shares_of_the_lowest_empty_state_percent": {"Pb 6p": 49, "S 3p": 6, "Pb 6s": 3, "the rest": 43}}, "ground_state": {"method": "r²SCAN+rVV10", "program": "our DFT code", "energy_above_hull_meV_per_atom": 9, "magnetic_order": "none"}, "notes_on_the_results": {"notes": ["Part of Pb 6p lies far down, among the s bands, which pull its lower mark down to −11.1 eV, and can pull its centre too, which comes out at −3.03 eV, so neither is given as a value.", "The highest energy at which Cs 5p holds most of the states is −7.97 eV, and the next band begins 0.45 eV above that."]}, "run_times": {"this_property": ["Our DFT code, r²SCAN+rVV10 single point with density of states (10 atoms, 108 k-points, 1,176-point k-mesh for the density of states): 29 s on 16 vCPUs (AMD EPYC)."]}}